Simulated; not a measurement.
{"formula": "InAl3As4", "space_group": "P-43m", "property": "a dopant's or impurity's charge states, levels and formation energy", "of": {"defect": "Re on Al's site"}, "series": ["Guests on Al's site in InAl3As4 (P-43m)", "Re on Al's site in different crystals"], "results": {"r²SCAN": {"method": {"name": "r²SCAN supercell at one k-point, searched from several starting structures in PBEsol, corrected for its size, and set against HSE06's band edges, with the energies of the states that are stable or nearly so from a larger supercell of 96 atoms", "program": "VASP 6.6.1 for the supercells and the alignment of the band edges, and our DFT code for the host's permittivities, gap in HSE06 and competing phases, with our own scripts for the search, the relaxations and the size correction", "known_error": "As it's run here, against 33 measured levels of 4d and 5d metals on a site (21 in Si or Ge), this method was 0.18 eV off on average, or 14% of the gap (35% at worst), and mostly too high, where guessing mid-gap is 26% off. Any that it didn't find in the gap (5) count as at its edge. That passed our mark. The tests of the method as it's run here weren't blind: the calculation, and our rules for which values count, were refined after results on those cases had been seen, though nothing was fitted to them. Formation energies were checked only for 8 interstitial 3d metals in Si, and were 0.43 eV (16%) from measured ones on average, and mostly too low.", "formation_energies": "They are VASP's, all raised by 0.03 eV, which is our DFT code's difference from it on single points at a charge of 0, each with its own elements. That is because VASP's PAW files here are lighter."}, "values": {"host_band_gap_in_HSE06_eV": 2.15, "stable_charges": [2, 1, 0, -1], "transition_levels": [{"charges": "+2/+1", "above_valence_band_eV": 0.33, "below_conduction_band_eV": 1.83}, {"charges": "+1/0", "above_valence_band_eV": 0.81, "below_conduction_band_eV": 1.34}, {"charges": "0/-1", "above_valence_band_eV": 1.81, "below_conduction_band_eV": 0.34}], "formation_energy_with_fermi_level_at_valence_band_top_eV": {"+3": 2.21, "+2": 1.7, "+1": 2.03, "0": 2.84, "-1": 4.64, "-2": 7.11, "-3": 9.65}, "formation_energy_with_fermi_level_in_mid_gap_eV": 2.84, "growth_for_these_energies": {"favours_the_defect": "most", "chemical_potentials_from_elements_at_0_K_eV": {"Re": 0.0, "Al": -1.09}, "in_equilibrium_with": ["the phases into which the crystal would decompose, in its place", "elemental Re", "solid Re₆As₁₃ (structure by analogy)", "solid AlAs from the Materials Project"]}, "unpaired_electrons": {"+2": 2, "+1": 1, "0": 0, "-1": 1}, "capture_of_a_carrier": {"charge_before": 1, "captures": "electron", "zero_phonon_line_eV": 1.34, "relaxation_energy_eV": 0.09, "mean_phonon_energy_meV": null, "huang_rhys_factor": null, "classical_barrier_to_nonradiative_capture_eV": null, "emission_peak_if_radiative_eV": 1.25, "emission_width_at_300_K_eV": 0.16}}, "bader_charges": {"method": "Bader's partition of r²SCAN's density in our DFT code, on VASP's structures and spins, in units of e. They are usually much smaller than formal charges.", "by_the_cell's_charge": {"+2": {"guest": 0.59, "atom_that_it_replaces": 2.09, "nearest_neighbours": [{"element": "As", "count": 4, "mean_charge": -1.15, "in_the_perfect_crystal": -1.78}]}, "+1": {"guest": 0.53, "atom_that_it_replaces": 2.09, "nearest_neighbours": [{"element": "As", "count": 4, "mean_charge": -1.25, "in_the_perfect_crystal": -1.78}]}, "0": {"guest": 0.44, "atom_that_it_replaces": 2.09, "nearest_neighbours": [{"element": "As", "count": 4, "mean_charge": -1.31, "in_the_perfect_crystal": -1.78}]}, "−1": {"guest": 0.33, "atom_that_it_replaces": 2.09, "nearest_neighbours": [{"element": "As", "count": 4, "mean_charge": -1.38, "in_the_perfect_crystal": -1.78}]}}}, "second_code": {"method": "Our DFT code repeated the stable states in r²SCAN as single points on VASP's structures and spins, with its own PAW files and its own energies of the elements. It then searched each for a lower electronic state, with the spin free and the atoms held. The structures, the band edges, any change in a larger supercell and any hydrogen-like estimate are taken from the first calculation, so those aren't checked.", "levels_above_valence_band": {"(+2/+1)": {"VASP_eV": 0.33, "dft_eV": 0.34, "difference_as_percent_of_the_gap": 0.7}, "(+1/0)": {"VASP_eV": 0.81, "dft_eV": 0.83, "difference_as_percent_of_the_gap": 0.7}, "(0/−1)": {"VASP_eV": 1.81, "dft_eV": 1.81, "difference_as_percent_of_the_gap": 0.2}}, "formation_energy_from_the_elements_in_mid_gap": {"VASP_eV": 3.9, "dft_eV": 3.93, "difference_as_percent": 0.8}, "search_by_charge": {"+2": "It found no state more than 0.05 eV lower.", "+1": "It found no state more than 0.05 eV lower.", "0": "It found no state more than 0.05 eV lower.", "−1": "It found no state more than 0.05 eV lower."}}, "g0w0": {"method": "Our DFT code ran G₀W₀ from r²SCAN, without spin–orbit coupling, on the host's own cell, with a k-mesh of 3×3×3, and on the defect's closed shells, with the supercell's 48 sites and one k-point. A closed shell's quasiparticle gives the level with the atoms held, and our own code corrects that for the cell's size, taking its charge as a point. VASP's energy of the relaxation that follows is added where an electron leaves, and subtracted where one arrives. A level that takes several electrons at once is the mean of its steps. These levels weren't converged in the cell's size or checked against measurements, and a d or f level can depend strongly on the functional from which G₀W₀ starts.", "host's_gap_eV": 2.34, "levels": {"(+1/0)": {"r²SCAN's_level_as_percent_of_HSE06's_gap": 38, "G₀W₀'s_level_above_its_valence_band_eV": 0.89, "as_percent_of_its_gap": 38, "steps": [{"from_charge": 0, "to_charge": 1, "G₀W₀'s_level_with_the_atoms_held_eV": 0.8, "r²SCAN's_relaxation_energy_eV": 0.08, "change_in_a_larger_supercell_eV": 0.01}]}, "(0/−1)": {"r²SCAN's_level_as_percent_of_HSE06's_gap": 84, "G₀W₀'s_level_above_its_valence_band_eV": 1.92, "as_percent_of_its_gap": 82, "steps": [{"from_charge": 0, "to_charge": -1, "G₀W₀'s_level_with_the_atoms_held_eV": 2.03, "r²SCAN's_relaxation_energy_eV": 0.13, "change_in_a_larger_supercell_eV": 0.02}]}}}}, "HSE06": {"method": {"name": "HSE06 supercell at one k-point, with the atoms relaxed from where r²SCAN left them after a search in PBEsol, and also from where the other hybrid did, and corrected for its size, with r²SCAN's changes of energy in a larger supercell of 96 atoms", "program": "Our DFT code, after the semilocal runs in VASP 6.6.1, with our own scripts for the search, the relaxations and the size correction", "known_error": "As it's run here, against 33 measured levels of 4d and 5d metals on a site (21 in Si or Ge), this method was 0.12 eV off on average, or 10% of the gap (32% at worst), and mostly too high, where guessing mid-gap is 26% off. Any that it didn't find in the gap (6) count as at its edge. That passed our mark. The tests of the method as it's run here weren't blind: the calculation, and our rules for which values count, were refined after results on those cases had been seen, though nothing was fitted to them."}, "values": {"host_band_gap_eV": 2.15, "stable_charges": [2, 1, 0, -1], "transition_levels": [{"charges": "+2/+1", "above_valence_band_eV": 0.18, "below_conduction_band_eV": 1.97}, {"charges": "+1/0", "above_valence_band_eV": 0.74, "below_conduction_band_eV": 1.41}, {"charges": "0/-1", "above_valence_band_eV": 1.77, "below_conduction_band_eV": 0.38}], "capture_of_a_carrier": {"charge_before": 1, "captures": "electron", "zero_phonon_line_eV": 1.41, "relaxation_energy_eV": 0.09, "mean_phonon_energy_meV": null, "huang_rhys_factor": null, "classical_barrier_to_nonradiative_capture_eV": null, "emission_peak_if_radiative_eV": 1.33, "emission_width_at_300_K_eV": 0.16}}}, "DD-RSH-CAM": {"method": {"name": "DD-RSH-CAM supercell at one k-point, with the atoms relaxed from where r²SCAN left them after a search in PBEsol, and corrected for its size, with r²SCAN's changes of energy in a larger supercell of 96 atoms", "program": "Our DFT code, after the semilocal runs in VASP 6.6.1, with our own scripts for the search, the relaxations and the size correction", "known_error": "As it's run here, against 31 measured levels of 4d and 5d metals on a site (21 in Si or Ge), this method was 0.17 eV off on average, or 13% of the gap (32% at worst), and mostly too high, where guessing mid-gap is 25% off. Any that it didn't find in the gap (6) count as at its edge. That passed our mark. It gave no value for 2 more. The tests of the method as it's run here weren't blind: the calculation, and our rules for which values count, were refined after results on those cases had been seen, though nothing was fitted to them."}, "values": {"host_band_gap_eV": 2.26, "stable_charges": [2, 1, 0, -1], "transition_levels": [{"charges": "+2/+1", "above_valence_band_eV": 0.25, "below_conduction_band_eV": 2.0}, {"charges": "+1/0", "above_valence_band_eV": 0.78, "below_conduction_band_eV": 1.48}, {"charges": "0/-1", "above_valence_band_eV": 1.64, "below_conduction_band_eV": 0.62}], "capture_of_a_carrier": {"charge_before": 1, "captures": "electron", "zero_phonon_line_eV": 1.48, "relaxation_energy_eV": 0.09, "mean_phonon_energy_meV": null, "huang_rhys_factor": null, "classical_barrier_to_nonradiative_capture_eV": null, "emission_peak_if_radiative_eV": 1.39, "emission_width_at_300_K_eV": 0.16}}}}, "agreement": "The functionals r²SCAN, HSE06 and DD-RSH-CAM agree that this defect can turn positive (a donor level) or negative (an acceptor level), and that it is stable at a charge of +2, +1, 0 and −1. A level counts here however deep it is, and needn't dope the crystal. Of the levels that can be compared, (0/−1) differs most: r²SCAN, HSE06 and DD-RSH-CAM put it 84%, 82% and 73% of the way up their gaps, and differ by 11% of the gap. These results aren't independent: the hybrids start from r²SCAN's structures and spins, or from each other's, and try no other charge, and r²SCAN takes HSE06's band edges. At a charge of −1 their spins differ, with a net moment of 1 μB in r²SCAN, 1 μB in HSE06 and 5 μB in DD-RSH-CAM.", "formation_energy_from_the_elements_in_mid_gap": {"about": "The guest comes from its element at 0 K, and any atom that it replaces returns to its own, so no compound limits their chemical potentials. The Fermi level is in the middle of HSE06's gap, and each method has its own lowest charge there. The elements have r²SCAN's structures and magnetic orders in each method, but for weak moments and moves worth under 0.05 eV, and any change that r²SCAN found in a larger supercell is added in each. Unless it's noted otherwise, the r²SCAN and rev-vdW-DF2 values are VASP's, shifted by our DFT code's difference from it on single points in r²SCAN. The HSE06 value comes from the same code and supercells as its levels, with no dispersion forces. The rev-vdW-DF2 value comes from single points in VASP on r²SCAN's structures and spins, at each charge within 0.5 eV of the lowest in r²SCAN. HSE06's and rev-vdW-DF2's formation energies haven't been checked against measurements. HSE06's value rests on elemental Re, and a hybrid is poorly suited to a metal with partly filled d bands.", "r²SCAN": {"program": "VASP, shifted towards our DFT code", "charge": 0, "energy_eV": 3.93}, "HSE06": {"program": "our DFT code", "charge": 0, "energy_eV": 3.89, "by_charge_with_fermi_level_at_valence_band_top_eV": {"+2": 2.97, "+1": 3.15, "0": 3.89, "−1": 5.67}}, "rev-vdW-DF2": {"program": "VASP, shifted towards our DFT code", "charge": 0, "energy_eV": 4.02}, "agreement": {"on_the_sign": "they agree", "spread_eV": 0.13, "spread_as_percent_of_the_mean_size": 3}}, "explaining_quantities": {"about": "These are for the first supercell, and the charges that came out stable, except those whose energy is only an estimate. Each functional relaxes from the last one's structure, and stops once it's predicted to gain under 8 meV more (16 in r²SCAN, after its first step), so distances may be a few hundredths of an Å off its own minimum, or still the last one's. One k-point can split bonds that should be equal, by as much as 6% for a soft centre in a narrow gap, and so a splitting of that size doesn't show a real distortion. A guest's move off its site may be false too. Orbitals are Kohn–Sham ones at the supercell's one k-point, which misses the band edges, and count from that functional's own valence-band top with no correction for the cell's charge, so they aren't transition levels. The nearest atoms needn't all be bonded.", "host_band_edges_on_r²SCAN's_structure_with_the_mean_potentials_aligned": {"r²SCAN": {"valence_band_top_eV": 0.0, "conduction_band_bottom_eV": 1.87}, "HSE06": {"valence_band_top_eV": -0.21, "conduction_band_bottom_eV": 1.94}}, "host_static_permittivity_in_r²SCAN_principal_values": [11.2, 11.2, 11.2], "r²SCAN": {"moments_and_shares": "within VASP's atomic spheres", "nearest_atoms_of_the_replaced_atom_Å": {"As": [2.47, 2.47, 2.47, 2.47]}, "by_charge": {"+2": {"nearest_atoms_Å": {"As": [2.42, 2.42, 2.42, 2.42]}, "guest_off_its_site_Å": 0.02, "largest_move_of_a_host_atom_Å": 0.08, "the_cell's_moment_μB": 2, "moment_on_the_guest_μB": 1.46, "highest_filled_orbital": {"eV": -0.29, "percent_on_the_guest": 35}, "lowest_empty_orbital": {"eV": 0.53, "percent_on_the_guest": 75}}, "+1": {"nearest_atoms_Å": {"As": [2.43, 2.43, 2.43, 2.43]}, "guest_off_its_site_Å": 0.01, "largest_move_of_a_host_atom_Å": 0.05, "the_cell's_moment_μB": 1, "moment_on_the_guest_μB": 0.73, "highest_filled_orbital": {"eV": 0.36, "percent_on_the_guest": 74}, "lowest_empty_orbital": {"eV": 0.79, "percent_on_the_guest": 67}}, "0": {"nearest_atoms_Å": {"As": [2.43, 2.43, 2.43, 2.43]}, "guest_off_its_site_Å": 0.01, "largest_move_of_a_host_atom_Å": 0.05, "the_cell's_moment_μB": 0, "highest_filled_orbital": {"eV": 0.67, "percent_on_the_guest": 67}, "lowest_empty_orbital": {"eV": 1.55, "percent_on_the_guest": 61}}, "-1": {"nearest_atoms_Å": {"As": [2.43, 2.43, 2.44, 2.44]}, "guest_off_its_site_Å": 0.06, "largest_move_of_a_host_atom_Å": 0.09, "the_cell's_moment_μB": 1, "moment_on_the_guest_μB": 0.56, "highest_filled_orbital": {"eV": 1.38, "percent_on_the_guest": 62}, "lowest_empty_orbital": {"eV": 1.97, "percent_on_the_guest": 54}}}}, "HSE06": {"moments_and_shares": "Hirshfeld's and Voronoi's, in our DFT code", "nearest_atoms_of_the_replaced_atom_Å": {"As": [2.47, 2.47, 2.47, 2.47]}, "by_charge": {"+2": {"nearest_atoms_Å": {"As": [2.4, 2.4, 2.41, 2.41]}, "guest_off_its_site_Å": 0.02, "largest_move_of_a_host_atom_Å": 0.09, "the_cell's_moment_μB": 2, "moment_on_the_guest_μB": 1.43, "highest_filled_orbital": {"eV": -0.37, "percent_on_the_guest": 16}, "lowest_empty_orbital": {"eV": 0.97, "percent_on_the_guest": 53}}, "+1": {"nearest_atoms_Å": {"As": [2.41, 2.41, 2.41, 2.42]}, "guest_off_its_site_Å": 0.01, "largest_move_of_a_host_atom_Å": 0.07, "the_cell's_moment_μB": 1, "moment_on_the_guest_μB": 0.71, "highest_filled_orbital": {"eV": 0.07, "percent_on_the_guest": 47}, "lowest_empty_orbital": {"eV": 1.25, "percent_on_the_guest": 49}}, "0": {"nearest_atoms_Å": {"As": [2.41, 2.41, 2.42, 2.42]}, "guest_off_its_site_Å": 0.01, "largest_move_of_a_host_atom_Å": 0.07, "the_cell's_moment_μB": 0, "highest_filled_orbital": {"eV": 0.49, "percent_on_the_guest": 44}, "lowest_empty_orbital": {"eV": 1.94, "percent_on_the_guest": 36}}, "-1": {"nearest_atoms_Å": {"As": [2.42, 2.42, 2.43, 2.43]}, "guest_off_its_site_Å": 0.06, "largest_move_of_a_host_atom_Å": 0.11, "the_cell's_moment_μB": 1, "moment_on_the_guest_μB": 0.6, "highest_filled_orbital": {"eV": 1.29, "percent_on_the_guest": 39}, "lowest_empty_orbital": {"eV": 2.34, "percent_on_the_guest": 28}}}}, "DD-RSH-CAM": {"moments_and_shares": "Hirshfeld's and Voronoi's, in our DFT code", "nearest_atoms_of_the_replaced_atom_Å": {"As": [2.47, 2.47, 2.47, 2.47]}, "by_charge": {"+2": {"nearest_atoms_Å": {"As": [2.41, 2.41, 2.41, 2.41]}, "guest_off_its_site_Å": 0.02, "largest_move_of_a_host_atom_Å": 0.08, "the_cell's_moment_μB": 2, "moment_on_the_guest_μB": 1.57, "highest_filled_orbital": {"eV": -0.44, "percent_on_the_guest": 11}, "lowest_empty_orbital": {"eV": 1.12, "percent_on_the_guest": 33}}, "+1": {"nearest_atoms_Å": {"As": [2.41, 2.41, 2.41, 2.41]}, "guest_off_its_site_Å": 0.01, "largest_move_of_a_host_atom_Å": 0.07, "the_cell's_moment_μB": 1, "moment_on_the_guest_μB": 0.76, "highest_filled_orbital": {"eV": -0.03, "percent_on_the_guest": 44}, "lowest_empty_orbital": {"eV": 1.44, "percent_on_the_guest": 48}}, "0": {"nearest_atoms_Å": {"As": [2.41, 2.41, 2.41, 2.42]}, "guest_off_its_site_Å": 0.01, "largest_move_of_a_host_atom_Å": 0.07, "the_cell's_moment_μB": 0, "highest_filled_orbital": {"eV": 0.37, "percent_on_the_guest": 41}, "lowest_empty_orbital": {"eV": 2.08, "percent_on_the_guest": 34}}, "-1": {"nearest_atoms_Å": {"As": [2.55, 2.56, 2.56, 2.56]}, "guest_off_its_site_Å": 0.0, "largest_move_of_a_host_atom_Å": 0.1, "the_cell's_moment_μB": 5, "moment_on_the_guest_μB": 3.64, "highest_filled_orbital": {"eV": 0.86, "percent_on_the_guest": 32}, "lowest_empty_orbital": {"eV": 2.58, "percent_on_the_guest": 18}}}}}, "structure": {"host": {"relaxed_in": "r²SCAN", "relaxed_by": "our DFT code", "cell": {"a": 5.781}, "sites": [["In", "1a", 0, 0, 0], ["Al", "3c", 0, 0.5, 0.5], ["As", "4e", 0.2605, 0.2605, 0.2605]], "starting_structure": "an ordered model of a disordered alloy, made by putting other elements into a structure from the Materials Project or the Crystallography Open Database and relaxing it with the learned potential PET-OMat"}, "defect_in_r²SCAN": {"supercell_vectors_Å": [[-5.781, -5.781, 5.781], [-5.781, 5.781, 5.781], [-5.781, 0.0, -11.561]], "the_16_nearest_atoms_from_the_guest_by_charge_Å": {"+2": [["As", 1.48, -1.36, -1.35], ["As", 1.49, 1.35, 1.35], ["As", -1.49, 1.35, -1.35], ["As", -1.48, -1.36, 1.36], ["In", -0.03, 2.9, 2.91], ["In", 0.08, -2.92, 2.9], ["In", 0.04, 2.9, -2.92], ["In", -0.07, -2.91, -2.91], ["Al", -2.91, -2.92, -0.06], ["Al", -2.91, 0.05, 2.92], ["Al", 2.92, -2.91, 0.06], ["Al", -2.92, -0.06, -2.92], ["Al", -2.92, 2.92, 0.05], ["Al", 2.92, 0.05, -2.93], ["Al", 2.93, -0.06, 2.91], ["Al", 2.93, 2.92, -0.05]], "+1": [["As", 1.5, 1.35, 1.34], ["As", -1.5, 1.36, -1.35], ["As", 1.49, -1.35, -1.35], ["As", -1.49, -1.36, 1.35], ["In", -0.02, 2.89, 2.89], ["In", 0.05, -2.89, 2.89], ["In", 0.03, 2.89, -2.9], ["In", -0.04, -2.89, -2.9], ["Al", -2.9, -2.9, -0.04], ["Al", -2.9, 0.03, 2.91], ["Al", 2.91, -2.9, 0.03], ["Al", -2.91, -0.03, -2.9], ["Al", 2.92, -0.03, 2.9], ["Al", 2.9, 0.03, -2.92], ["Al", -2.91, 2.91, 0.03], ["Al", 2.91, 2.91, -0.04]], "0": [["As", 1.49, 1.35, 1.35], ["As", -1.48, 1.36, -1.35], ["As", 1.49, -1.36, -1.36], ["As", -1.49, -1.36, 1.36], ["In", 0.01, 2.89, 2.88], ["In", 0.02, -2.89, 2.88], ["In", 0.0, -2.88, -2.89], ["In", 0.0, 2.89, -2.89], ["Al", -2.9, -2.89, -0.02], ["Al", -2.89, -0.02, -2.89], ["Al", -2.89, 0.02, 2.9], ["Al", 2.9, -2.89, 0.01], ["Al", -2.89, 2.9, 0.02], ["Al", 2.91, -0.01, 2.89], ["Al", 2.9, 0.02, -2.9], ["Al", 2.9, 2.9, -0.02]], "-1": [["As", 1.51, 1.38, 1.31], ["As", -1.51, 1.38, -1.31], ["As", 1.56, -1.28, -1.37], ["As", -1.56, -1.28, 1.37], ["In", -0.01, -2.8, 2.84], ["In", 0.02, -2.8, -2.85], ["In", 0.03, 2.9, 2.84], ["In", -0.03, 2.9, -2.84], ["Al", 2.93, -2.83, -0.02], ["Al", -2.92, -2.83, 0.02], ["Al", -2.9, 0.06, -2.87], ["Al", 2.91, 0.06, 2.87], ["Al", 2.94, 0.06, -2.9], ["Al", -2.94, 0.05, 2.9], ["Al", 2.9, 2.94, -0.01], ["Al", -2.9, 2.94, 0.01]]}}}, "notes": {"on all the methods": ["Charges from +4 to −4 were calculated, in a supercell of 48 atoms whose images lie 10.0 Å apart. There, at one mean-value k-point, away from Γ, VASP relaxed 72 defect structures with PBEsol, and then, with r²SCAN, the best at each charge that the defect held. A relaxation stops, often at its first step in the second functional, once it is predicted to gain under 4 meV more in the first or 8 meV in the second (16 after its first step), and that gain is counted. One that runs out of steps may have up to 50 meV left. The size correction (after Kumagai and Oba) uses a static permittivity of 11.2. Of the structures in PBEsol, 28 began from random distortions, at charges of +2, +1, 0, −1 and −2. Where PBEsol left other forms near the best there, the lowest few were relaxed in r²SCAN too. Last, five in PBEsol began from the best structure of a nearby charge. That stage found no clearly lower state that is counted.", "Only the nearest neighbours are listed, so longer bonds may be left out.", "Every value leaves out spin–orbit coupling, which in r²SCAN narrows the host's gap by 0.10 eV (5%). It is strong in the 5d shell of Re, so any level or spin that involves that shell is less sure.", "The host was relaxed with its symmetry kept. On a coarser k-mesh that both codes took, VASP's gap with the supercell's PAW files differs from our DFT code's in HSE06 by +0.001 eV (+0.0%), and in DD-RSH-CAM by +0.015 eV (+0.7%).", "DD-RSH-CAM's share of exact exchange comes from the electronic permittivity in r²SCAN, and wasn't made self-consistent. Fitted to the screening in the random-phase approximation on r²SCAN's bands, its inverse range is 1.19 Å⁻¹.", "The search can still miss a lower structure. In 91 settled defects of a random sample, twelve further random starting structures at each charge that they held lowered the least energy at some Fermi level by over 0.1 eV in 11, in r²SCAN's first supercell. The median of those falls was 0.4 eV (17% of the gap), and the largest 1.9 eV. Counting unstable charges too, 27 of 424 states fell by over 0.1 eV. This record's values include no such further random structures.", "To scale any error here, 0.1 eV is 4.6% of this crystal's gap in HSE06. The tests and other runs of ours that the methods' notes cite mostly used earlier builds of the programs."], "on r²SCAN": ["Aligned by the mean electrostatic potential, HSE06's valence-band top lies 0.21 eV below r²SCAN's, and its conduction-band bottom 0.07 eV above r²SCAN's, whose gap is 1.87 eV with the supercell's settings. Unless it is said below, a deep level stays put while those edges move, so its depth changes by that edge's shift.", "With r²SCAN, VASP also relaxed the states that are stable or nearly so in a larger supercell, of 96 atoms whose images lie 14.2 Å apart, and corrected them likewise. That changed their energies by −0.14 eV at +2, −0.08 eV at +1, −0.08 eV at 0, −0.06 eV at −1 and −0.04 eV at −2. The results include those changes, while the structures and the relaxation that follows a capture are the first cell's. Any other charge takes the change of the nearest one that was repeated. Counting from the valence-band top, the first cell alone gave (+2/+1) at 0.27 eV; (+1/0) at 0.81 eV; (0/−1) at 1.79 eV.", "At a charge of +2, with two unpaired electrons and 84% of the atoms' spin on one Re, it has 4 As at 2.42 Å, where Al had 4 As at 2.47 Å. At a charge of +1, with one unpaired electron and 81% of the atoms' spin on one Re, it has 4 As at 2.43 Å, where Al had 4 As at 2.47 Å. At a charge of 0, it has 4 As at 2.43 Å, where Al had 4 As at 2.47 Å. At a charge of −1, with one unpaired electron and 79% of the atoms' spin on one Re, it has 4 As at 2.44 Å, where Al had 4 As at 2.47 Å.", "These energies put the crystal 11 meV per atom above its competing phases of other formulas, which is within the functional's error, so it is taken as level with them, which narrows the chemical potentials' range or fixes them.", "At a charge of +1 the defect can capture an electron from the conduction-band bottom, which frees 1.34 eV. The atoms then move, by 0.9 amu^½ Å in mass-weighted distance, and give 0.09 eV to phonons, so the emission peaks at 1.25 eV. Of that relaxation, 0.04 eV is the correction for the cell's size, mostly for the ions' polarisation beyond it. The motion and its forces are only those within the cell. They relax too little within the cell for the phonons' energy to be told from noise, but by a classical estimate the band is 0.16 eV wide at half its height at 300 K. As it came, that energy is 30 meV, for a Huang–Rhys factor of 3.0, which is only for information. The two states' parabolas cross 4.3 eV up, which is the classical barrier to capture without light. Any error in HSE06's gap passes into these energies. This isn't the light of a transition within Re's own d or f shells, which wasn't calculated. With so little relaxation the barrier can't be told from noise either. In our tests of an earlier version of this method in GaN, emission peaks were 0.15 to 0.9 eV too low, or 4 to 26% of its gap.", "Where Re has a partly filled d or f shell, its levels are less sure, since r²SCAN misplaces such a shell.", "With the Fermi level at the valence-band top, the formation energy is 3.15 eV at a charge of +4 and 12.65 eV at −4. By these runs those charges are never stable, and in a larger cell the defect may not keep them.", "The chemical potentials rest on energies at 0 K in r²SCAN, by our DFT code, of the elements, the host and any competing phases, each relaxed within its symmetry and searched for lower magnetic states in small cells. Those phases were picked from lists of known and predicted crystals by earlier calculations and learned potentials' estimates, so one may have been missed. Unmeasured cells that seem to be only the host with a little of the guest weren't counted.", "The potentials depend on a compound of which our lists have no measured structure. If it isn't really so stable, the defect would usually cost less."], "on HSE06": ["Our DFT code then relaxed the perfect cell and 14 of the defect's structures in HSE06, on the same lattice. The perfect cell's atoms moved by up to 0.01 Å, which gained 0.00 eV, and the defect's structures were given the same moves beforehand. The valence-band top and the gap of 2.15 eV are HSE06's by our DFT code for the crystal's own cell, whose atoms were relaxed likewise, but on a k-mesh and with its symmetry kept. That hardly changed the gap.", "At each structure's end our DFT code searched for a lower electronic state, with the net spin free. The atoms were held in that search, so it can miss a state that is lower only once they have moved. For the states that count it found none more than 0.03 eV lower.", "At a charge of −1 the defect was also relaxed from the structure and spin that it has in DD-RSH-CAM, which gave no clearly lower state that it holds tightly.", "With r²SCAN, VASP also relaxed the states that are stable or nearly so in a larger supercell, of 96 atoms whose images lie 14.2 Å apart, and corrected them likewise. That changed their energies by −0.14 eV at +2, −0.08 eV at +1, −0.08 eV at 0, −0.06 eV at −1 and −0.04 eV at −2. HSE06 wasn't run in that cell, and its energies at those charges are given the same changes. Any other charge takes the change of the nearest one that was repeated.", "As the Fermi level rises through the gap, the defect's charge goes from +2 to +1, then 0, then −1. (+2/+1) lies 0.18 eV above the valence-band top and 1.97 eV below the conduction-band bottom. (+1/0) lies 0.74 eV above the valence-band top and 1.41 eV below the conduction-band bottom. (0/−1) lies 1.77 eV above the valence-band top and 0.38 eV below the conduction-band bottom.", "Counting from the valence-band top, the study from r²SCAN's energies, in the same gap, has (+2/+1) at 0.33 eV; (+1/0) at 0.81 eV; (0/−1) at 1.81 eV.", "At a charge of +2, with two unpaired electrons and 71% of the atoms' spin on one Re, it has 4 As at 2.41 Å, where Al had 4 As at 2.47 Å. At a charge of +1, with one unpaired electron and 71% of the atoms' spin on one Re, it has 4 As at 2.41 Å, where Al had 4 As at 2.47 Å. At a charge of 0, it has 4 As at 2.41 Å, where Al had 4 As at 2.47 Å. At a charge of −1, with one unpaired electron and 60% of the atoms' spin on one Re, it has 4 As at 2.42 Å, where Al had 4 As at 2.47 Å.", "The defect's own relaxation in HSE06 gained 0.02 eV at +4, 0.02 eV at +3, 0.01 eV at +2, 0.01 eV at +1, 0.01 eV at 0, 0.01 eV at −1, 0.01 eV at −2, 0.02 eV at −3 and 0.03 eV at −4.", "At a charge of +1 the defect can capture an electron from the conduction-band bottom, which frees 1.41 eV. The atoms then move, by 1.0 amu^½ Å in mass-weighted distance, and give 0.09 eV to phonons, so the emission peaks at 1.33 eV. Of that relaxation, 0.04 eV is the correction for the cell's size, mostly for the ions' polarisation beyond it. The motion and its forces are only those within the cell. They relax too little within the cell for the phonons' energy to be told from noise, but by a classical estimate the band is 0.16 eV wide at half its height at 300 K. As it came, that energy is 31 meV, for a Huang–Rhys factor of 2.8, which is only for information. The two states' parabolas cross 5.1 eV up, which is the classical barrier to capture without light. Any error in HSE06's gap passes into these energies. This isn't the light of a transition within Re's own d or f shells, which wasn't calculated. With so little relaxation the barrier can't be told from noise either. This hybrid's light, as it's calculated here, wasn't checked against measurement.", "Where Re has a partly filled d or f shell, its levels are less sure, since its starting structures and spins come from semilocal functionals, and a hybrid too can misplace such a shell. That near the valence-band top, and at so high a charge, (+2/+1) may not lie in the gap at all, given the error of the correction for the cell's size."], "on DD-RSH-CAM": ["Our DFT code then relaxed the perfect cell and 13 of the defect's structures in DD-RSH-CAM, on the same lattice. The perfect cell's atoms hardly moved. The valence-band top and the gap of 2.26 eV are DD-RSH-CAM's by our DFT code for the crystal's own cell, whose atoms were relaxed likewise, but on a k-mesh and with its symmetry kept. That hardly changed the gap. DD-RSH-CAM's share of exact exchange falls from 100% at short range to 11% at long range, which is the inverse of the crystal's electronic permittivity, and is half way between at 0.4 Å.", "At each structure's end our DFT code searched for a lower electronic state, with the net spin free. The atoms were held in that search, so it can miss a state that is lower only once they have moved. At a charge of −1 the state that counts is that search's, with five unpaired electrons, and lies 0.31 eV below the state with three unpaired electrons from which the search began, which is part of its gain on relaxing.", "With r²SCAN, VASP also relaxed the states that are stable or nearly so in a larger supercell, of 96 atoms whose images lie 14.2 Å apart, and corrected them likewise. That changed their energies by −0.14 eV at +2, −0.08 eV at +1, −0.08 eV at 0, −0.06 eV at −1 and −0.04 eV at −2. DD-RSH-CAM wasn't run in that cell, and its energies at those charges are given the same changes. Any other charge takes the change of the nearest one that was repeated.", "As the Fermi level rises through the gap, the defect's charge goes from +2 to +1, then 0, then −1. (+2/+1) lies 0.25 eV above the valence-band top and 2.00 eV below the conduction-band bottom. (+1/0) lies 0.78 eV above the valence-band top and 1.48 eV below the conduction-band bottom. (0/−1) lies 1.64 eV above the valence-band top and 0.62 eV below the conduction-band bottom.", "Counting from the valence-band top, the study from r²SCAN's energies, in HSE06's gap of 2.2 eV, has (+2/+1) at 0.33 eV; (+1/0) at 0.81 eV; (0/−1) at 1.81 eV. That puts (+2/+1) 1.83 eV, (+1/0) 1.34 eV and (0/−1) 0.34 eV below HSE06's conduction-band bottom.", "At a charge of +2, with two unpaired electrons and 78% of the atoms' spin on one Re, it has 4 As at 2.41 Å, where Al had 4 As at 2.47 Å. At a charge of +1, with one unpaired electron and 76% of the atoms' spin on one Re, it has 4 As at 2.41 Å, where Al had 4 As at 2.47 Å. At a charge of 0, it has 4 As at 2.41 Å, where Al had 4 As at 2.47 Å. At a charge of −1, with five unpaired electrons and 73% of the atoms' spin on one Re, it has 4 As at 2.56 Å, where Al had 4 As at 2.47 Å.", "The defect's own relaxation in DD-RSH-CAM gained 0.02 eV at +4, 0.01 eV at +3, 0.00 eV at +2, 0.00 eV at +1, 0.01 eV at 0, 0.31 eV at −1, 0.01 eV at −2, 0.02 eV at −3 and 0.03 eV at −4.", "At a charge of +1 the defect can capture an electron from the conduction-band bottom, which frees 1.48 eV. The atoms then move, by 1.0 amu^½ Å in mass-weighted distance, and give 0.09 eV to phonons, so the emission peaks at 1.39 eV. Of that relaxation, 0.04 eV is the correction for the cell's size, mostly for the ions' polarisation beyond it. The motion and its forces are only those within the cell. They relax too little within the cell for the phonons' energy to be told from noise, but by a classical estimate the band is 0.16 eV wide at half its height at 300 K. As it came, that energy is 31 meV, for a Huang–Rhys factor of 2.8, which is only for information. The two states' parabolas cross 5.7 eV up, which is the classical barrier to capture without light. Any error in DD-RSH-CAM's gap passes into these energies. This isn't the light of a transition within Re's own d or f shells, which wasn't calculated. With so little relaxation the barrier can't be told from noise either. This hybrid's light, as it's calculated here, wasn't checked against measurement.", "Where Re has a partly filled d or f shell, its levels are less sure, since its starting structures and spins come from semilocal functionals, and a hybrid too can misplace such a shell. That near the valence-band top, and at so high a charge, (+2/+1) may not lie in the gap at all, given the error of the correction for the cell's size."]}, "run_times": ["HSE06 single point, with a search for lower states, in our DFT code, 2 runs (48 atoms): 122 to 201 s each on 8 vCPUs (AMD EPYC, Intel Xeon).", "HSE06 relaxation, with a search for lower states, in our DFT code, 15 runs (48 atoms): 112 to 2,810 s each on 8 vCPUs (AMD EPYC, Intel Xeon).", "HSE06 band edges of the host in our DFT code (8 atoms): 9 s on 16 vCPUs (AMD EPYC).", "HSE06 relaxation of the host's own cell in our DFT code (8 atoms): 13 s on 8 vCPUs (AMD EPYC).", "HSE06 band edges of the host in our DFT code (8 atoms): 14 s on 8 vCPUs (AMD EPYC).", "DD-RSH-CAM single point, with a search for lower states, in our DFT code, 2 runs (48 atoms): 136 to 351 s each on 8 vCPUs (AMD EPYC, Intel Xeon).", "DD-RSH-CAM relaxation, with a search for lower states, in our DFT code, 14 runs (48 atoms): 70 to 2,173 s each on 8 vCPUs (AMD EPYC, Intel Xeon).", "DD-RSH-CAM band edges of the host in our DFT code (8 atoms): 12 s on 16 vCPUs (AMD EPYC).", "DD-RSH-CAM relaxation of the host's own cell in our DFT code (8 atoms): 19 s on 8 vCPUs (AMD EPYC).", "DD-RSH-CAM band edges of the host in our DFT code (8 atoms): 50 s on 8 vCPUs (Intel Xeon).", "HSE06 single point of a reference in our DFT code, 2 runs (1 to 2 atoms): 9 to 20 s each on 8 vCPUs (AMD EPYC).", "r²SCAN single point, with a search for lower states, in our DFT code, 5 runs (48 atoms): 40 to 239 s each on 8 vCPUs (AMD EPYC, Intel Xeon).", "r²SCAN single point of a reference in our DFT code, 2 runs (1 to 2 atoms): 3 to 13 s each on 8 vCPUs (AMD EPYC, Intel Xeon).", "G₀W₀ of the host in our DFT code (8 atoms): 57 s on 16 vCPUs (Intel Xeon).", "G₀W₀ of a doped supercell in our DFT code (48 atoms): 47 s on 16 vCPUs (AMD EPYC)."]}